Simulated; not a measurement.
{"property": "how strain changes a point defect's energies", "host": "fcc Rh", "formula": "Rh", "defect": "Pt on a site of Rh", "symbol": "Pt_Rh", "method": "Plane-wave PAW DFT, in a supercell of 108 sites with 6×6×6 k-points, Methfessel–Paxton smearing of 0.2 eV and the defect's own symmetry, at 0 K and without vibrations, dispersion or spin–orbit coupling. It started on that site and was rattled and relaxed, and no other site was searched. PBEsol relaxed the atoms to 0.005 eV/Å without strain, and to 0.01 at each strain of the series. r²SCAN and RPBE each moved the atoms again, without strain. Each method has its own lattice and elastic constants, and its cutoff's middle is 390 eV in PBEsol, 570 eV in r²SCAN and 390 eV in RPBE. Each relaxed cell was searched for lower electronic states of that symmetry. A strained one starts from the unstrained structure and magnetic order, so another form may come lower under strain. Dipoles come from the stress less the perfect supercell's, averaged over the defect's own symmetry.", "known_error": "On about 4×4×4 k-points the main method (PBEsol, or RPBE in Fe, Co and Ni) missed 63 measured volumes of solutes and vacancies in elemental metals by just over 25% of their mean size on average, with every clear sign right, which narrowly fails a mark that was set beforehand. It was worst in iron and for both vacancies that were checked, whose contractions came out about twice the measured ones. No compound was checked. The series' departures from straight lines depend on the k-mesh, and are unsure.", "definitions": "Strain and stress are positive in tension. The conventional cell's a lies along x and its b in the plane of x and y, and tensors are listed as xx, yy, zz, yz, xz and xy. The elastic dipole is minus the formation energy's slope in the strain, with the atoms' chemical potentials fixed. The relaxation volume is that energy's slope in the pressure, where 1 Å³ is 6.24 meV/GPa. It's the crystal's change of volume at a fixed number of sites. An atom's listed neighbours are only its nearest, and may leave out bonds that are over about a tenth longer. Under biaxial strain the crystal is a film on the named plane with a free face, and under uniaxial stress a bar along the named direction with free sides, both by linear elasticity.", "notes": [], "host_crystal": {"space_group": "Fm-3m", "a_b_c_Å": {"PBEsol": [3.78, 3.78, 3.78], "r²SCAN": [3.8, 3.8, 3.8], "RPBE": [3.853, 3.853, 3.853]}, "volume_per_atom_Å3": {"PBEsol": 13.5, "r²SCAN": 13.72, "RPBE": 14.3}, "bulk_modulus_GPa": {"PBEsol": 296, "r²SCAN": 282, "RPBE": 239}, "elastic_constants_in_PBEsol_GPa": {"C11": 473, "C12": 208, "C44": 214}}, "structure_in_PBEsol": {"point_group_within_0.04_Å": "m-3m", "in_words": "One Pt has 12 Rh at 2.69 Å, and lies on a site of Rh, which in the perfect crystal has 12 neighbours at a mean 2.67 Å.", "nearest_atoms_Å": ["Pt 0.00 0.00 0.00", "Rh 1.90 1.90 0.00", "Rh 1.90 0.00 1.90", "Rh 1.90 0.00 -1.90", "Rh -1.90 1.90 0.00", "Rh -1.90 -1.90 0.00", "Rh 0.00 -1.90 -1.90", "Rh -1.90 0.00 1.90", "Rh 0.00 1.90 1.90", "Rh 0.00 -1.90 1.90", "Rh 1.90 -1.90 0.00", "Rh -1.90 0.00 -1.90", "Rh 0.00 1.90 -1.90"]}, "Bader_charges_and_volumes_in_PBEsol": "Pt -0.28 e and 15.2 Å³", "elastic_dipole_eV": {"PBEsol": [2.8, 2.8, 2.8, 0.0, 0.0, 0.0], "r²SCAN": [2.7, 2.7, 2.7, 0.0, 0.0, 0.0], "RPBE": [2.3, 2.3, 2.3, 0.0, 0.0, 0.0]}, "relaxation_volume_Å3": {"PBEsol": 1.5, "r²SCAN": 1.5, "RPBE": 1.6}, "slopes_of_the_formation_energy": {"meV_per_%_of_biaxial_strain": {"(1 1 1)": {"PBEsol": -40, "r²SCAN": -40, "RPBE": -35}}, "meV_per_%_of_strain_under_uniaxial_stress": {"[1 0 0]": {"PBEsol": -11, "r²SCAN": -10, "RPBE": -9}}}, "agreement_of_the_methods": "Each of the defect's volumes and slopes has 3 methods. Of the 3 that aren't close to zero, they agree on every sign, and their range is a median 13% of the largest size.", "series_in_PBEsol": {"hydrostatic_pressure": {"volume_change_%": [-1.5, 0.0, 1.5], "pressure_GPa": [4.63, 0.0, -4.26], "defect": {"change_in_formation_energy_meV": [43, 0, -40], "mean_distance_from_Pt_to_its_12_nearest_Rh_Å": [2.676, 2.69, 2.703]}}, "biaxial_strain_on_(1 1 1)": {"strain_%": [-2.0, -1.0, 0.0, 1.0, 2.0], "stress_GPa": [-14.8, -6.96, 0.0, 6.14, 11.53], "volume_change_per_unit_strain": 1.47, "defect": {"change_in_formation_energy_meV": [87, 42, 0, -39, -76], "mean_distance_from_Pt_to_its_12_nearest_Rh_Å": [2.663, 2.676, 2.69, 2.703, 2.717]}}, "uniaxial_stress_along_[1 0 0]": {"strain_%": [-1.0, 0.0, 1.0], "stress_GPa": [-3.49, 0.0, 3.43], "volume_change_per_unit_strain": 0.39, "defect": {"change_in_formation_energy_meV": [11, 0, -10], "mean_distance_from_Pt_to_its_12_nearest_Rh_Å": [2.686, 2.69, 2.693]}}}, "run_times": ["PBEsol relaxation, in the DFT code (108 atoms): 27 s on 32 vCPUs (AMD EPYC).", "PBEsol relaxation and search for lower states of the perfect supercell, in the DFT code (108 atoms): 90 s on 32 vCPUs (AMD EPYC).", "PBEsol relaxation and search for lower states, in the DFT code (108 atoms): 591 s on 32 vCPUs (AMD EPYC).", "PBEsol relaxations and searches for lower states under strain of the perfect supercell, in the DFT code, 3 runs (108 atoms): 235 to 547 s each on 32 vCPUs (AMD EPYC).", "PBEsol relaxations and searches for lower states under strain, in the DFT code, 3 runs (108 atoms): 564 to 999 s each on 32 vCPUs (AMD EPYC, Intel Xeon).", "r²SCAN relaxation and search for lower states of the perfect supercell, in the DFT code (108 atoms): 210 s on 32 vCPUs (AMD EPYC).", "r²SCAN relaxation and search for lower states, in the DFT code (108 atoms): 725 s on 32 vCPUs (Intel Xeon).", "RPBE relaxation and search for lower states of the perfect supercell, in the DFT code (108 atoms): 82 s on 32 vCPUs (AMD EPYC).", "RPBE relaxation and search for lower states, in the DFT code (108 atoms): 732 s on 32 vCPUs (Intel Xeon)."]}